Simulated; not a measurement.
{"formula": "AlP", "crystal": "AlP", "space_group": "F-43m", "property": "how much a point defect lowers the lattice thermal conductivity", "of": {"defect": "Ge on Al's site", "site": "4a (0, 0, 0)", "charge": 1, "unpaired_electrons": 0, "guest's_distance_from_that_site_in_r²SCAN_Å": 0.0, "masses_amu": {"Ge": 72.6, "Al": 27.0}, "1e20_per_cm3_as_percent_of_the_atoms": 0.2}, "series": ["Defects on Al's site in AlP, at a charge of +1, as scatterers of heat", "Ge on Al's site in AlP, at each charge, as a scatterer of heat", "Ge on Al's site in different crystals, at a charge of +1, as a scatterer of heat"], "method": {"programs": "VASP 6.6.1 for the forces, phono3py 4.13 for three-phonon scattering and the Boltzmann equation, FourPhonon 1.3 for four-phonon scattering, and our own scripts for the sum over the three lowest branches, isotope scattering (by Tamura's formula), relaxations, force constants and T-matrix", "steps": ["The defect's spin and starting structure were taken from a separate search of ours in VASP, among several structures.", "It was relaxed in r²SCAN in supercells of 64 and 216 sites, and from r²SCAN's structure in HSE06 and in PBEsol in 64, each at that method's own lattice constants, in a uniform background charge. Since one k-point can distort a defect in the small supercell, r²SCAN relaxed it there with 4 symmetric ones, and the force that one alone then leaves was taken out of the other two methods' relaxations. Its distances and stretching constants are given for the large supercell in r²SCAN, and for the small one in the other two.", "In each of those, force constants were calculated for the guest and its first neighbours, and for any far-moved or spin-bearing atoms and their neighbours, by moves of ±0.02 Å, with symmetry used for equivalent atoms. In r²SCAN's small supercell that was done for the nearest 17 atoms, out to about the second neighbours, and every method takes the outer ones' part from there. HSE06 and PBEsol take the change from the small supercell to the large one from r²SCAN. Further out, to about 11 Å, the change in the force constants comes from the defect's strain and the pure crystal's third-order constants.", "Each phonon's rate of scattering is the T-matrix's, which holds to all orders for one defect in an endless crystal (after Mingo and others, 2010). It's averaged over the defect's orientations, multiplied by the concentration, and added to the phonon's other rates. A rate that is given for a frequency is a weighted mean over the phonons within about 12% of it, each scaled to it as the fourth power (or within about 20% and as the square, for the pure crystal's). So near a sharp resonance it can be far from the rate at that very frequency. Mass and bonds interfere, so their separate parts don't add up to the whole. A resonance here is a frequency at which one scattering channel's phase shift rises through an odd multiple of π/2, where that channel scatters as strongly as it can. It may be sharp or very broad, and is counted only if the shift goes on by at least 0.1π before it falls back. The shifts are found with the crystal's spectrum smoothed over about 0.2% of its highest frequency, so a resonance that needs a sharper feature of that spectrum, such as a flat band's edge, isn't counted. In 200 tests on coarser grids of frequencies and wavevectors, 96% gave the same result within 3%. In the others the lowest resonance moved by up to 60%, or was found on only one grid.", "The pure crystal was relaxed in each method, at 0 K and with no thermal expansion. HSE06's was relaxed in r²SCAN with the hybrid's change in the forces and stress added, as found in a supercell of 64 atoms.", "Its harmonic force constants come from moving each atom by ±0.02 Å, in r²SCAN in a supercell of 216 atoms. HSE06's and PBEsol's are those, plus the method's own difference from r²SCAN in 64 atoms. Each supercell has one k-point, away from Γ, and a cutoff of 420 eV. The dipoles' long-range part has VASP's Born charges in PBEsol, and the electronic permittivity in r²SCAN from our DFT code. It's multiplied by 1.00 in HSE06 and 0.90 in PBEsol, as fitted to their distant force constants.", "Its third- and fourth-order constants were fitted to the forces in small, randomly shaken supercells, in r²SCAN and in PBEsol. HSE06 has no fit of its own. It takes r²SCAN's, with the third order multiplied by 1.00, the ratio of the two methods' cubic forces in one shaken supercell.", "The conductivity is the lattice's alone, with three-phonon, four-phonon and natural isotope scattering, and is a mean over directions unless one is named. Relaxation times were summed over a mesh of 29,791 wavevectors, except in the three lowest branches, which our own script summed over 6,000 distinct ones that crowd towards Γ. There the three- and four-phonon rates are interpolated, with the three-phonon ones near Γ calculated on meshes two and four times as fine. For longer waves than were calculated, both are taken to fall as the square of the frequency. What the full solution of the Boltzmann equation adds to the relaxation times' result was taken from a mesh of 9,261 wavevectors, and the tunnelling between branches was added."], "known_error": "This method missed our pass mark against measurements at 300 K. For 11 impurities that give few free carriers, r²SCAN's added thermal resistivity is typically off by a factor of 1.6, either way, where the mark was 1.5. The worst three are off by 2.5 to 3, and the conductivity itself typically by 22%. Of 21 pairs of their samples that differ clearly, 15 are in the right order. A twelfth impurity gave no result. It's much worse for dopants that give free carriers. For five in Si, 3C-SiC and GaN, the measured added resistivity is typically four times r²SCAN's, and can be far more, probably because the carriers' own scattering is left out. So these values aren't those of a crystal with that many free carriers. The change in the force constants is cut off beyond the nearest atoms, in every method alike. Against r²SCAN's own forces for a frozen sound wave, on ten dopants, that put the bonds' part of the scattering off by about 10% in the middle of the acoustic band, and by a typical factor of 1.5 (2.7 at worst) at the lowest frequencies tested, either way. Against published calculations of 12 defects, r²SCAN's added resistivity is within 40% for nine. For three shallow dopants it's about two to four times smaller than theirs, which we haven't explained."}, "results": {"r²SCAN": {"mean_conductivity_at_300_K_without_free_carriers_W_per_m_K": {"pure": 107, "1e17 per cm³": 107, "1e18 per cm³": 106, "1e19 per cm³": 99.1, "1e20 per cm³": 65.8, "1e21 per cm³": 26.5}, "defects_per_cm3_that_lower_it_by": {"a tenth": 1.3e+19, "half": 1.8e+20}, "with_1e20_defects_per_cm3": {"fall_at_300_K_percent": 39, "added_thermal_resistivity_at_300_K_m_K_per_kW": 5.9, "conductivity_at_300_K_with_part_of_the_scattering_W_per_m_K": {"the change of mass alone": 63.9, "the change of the bonds alone": 96.5}, "other_conductivities_W_per_m_K": {"at 200 K": {"pure": 195, "with_defects": 96.5}, "at 400 K": {"pure": 73.8, "with_defects": 50.6}, "at 600 K": {"pure": 44.3, "with_defects": 34.5}, "with boundaries that limit free paths to 20 nm, at 300 K": {"pure": 14.5, "with_defects": 12.2}, "with boundaries that limit free paths to 100 nm, at 300 K": {"pure": 37.5, "with_defects": 26.1}, "with boundaries that limit free paths to 1000 nm, at 300 K": {"pure": 76.3, "with_defects": 45.3}}, "below_which_half_of_the_heat_is_carried_by_relaxation_times_at_300_K": {"frequency_THz": {"pure": 3.4}, "free_path_nm": {"pure": 190}}, "mean_scattering_rates_of_phonons_at_300_K_per_ns": {"1 THz": {"by_the_defects": 0.11, "by_their_mass_alone": 0.11, "by_their_bonds_alone": 0.0082, "in_the_pure_crystal": 2.7}, "1.5 THz": {"by_the_defects": 0.65, "by_their_mass_alone": 0.69, "by_their_bonds_alone": 0.049, "in_the_pure_crystal": 5.5}, "2 THz": {"by_the_defects": 2.6, "by_their_mass_alone": 3.2, "by_their_bonds_alone": 0.18, "in_the_pure_crystal": 6.9}, "3 THz": {"by_the_defects": 33, "by_their_mass_alone": 67, "by_their_bonds_alone": 1.7, "in_the_pure_crystal": 25}, "4 THz": {"by_the_defects": 62, "by_their_mass_alone": 71, "by_their_bonds_alone": 9.4, "in_the_pure_crystal": 40}, "6 THz": {"by_the_defects": 31, "by_their_mass_alone": 39, "by_their_bonds_alone": 13, "in_the_pure_crystal": 56}}}, "lowest_resonance": "none up to 7.2 THz, below which over 90% of the pure crystal's heat is carried", "the_guest's_neighbours": [{"to": "4 P", "distance_Å": 2.36, "stretching_constant_eV_per_Å2": 6.8}], "Al's_neighbours_in_the_pure_crystal": [{"to": "4 P", "distance_Å": 2.37, "stretching_constant_eV_per_Å2": 6.3}], "principal_stiffnesses_against_moving_that_atom_alone_eV_per_Å2": {"Ge": [13.2, 13.2, 13.2], "Al in the pure crystal": [11.3, 11.3, 11.3]}}, "HSE06": {"mean_conductivity_at_300_K_without_free_carriers_W_per_m_K": {"pure": 107, "1e17 per cm³": 107, "1e18 per cm³": 106, "1e19 per cm³": 99.0, "1e20 per cm³": 66.6, "1e21 per cm³": 27.1}, "defects_per_cm3_that_lower_it_by": {"a tenth": 1.4e+19, "half": 1.9e+20}, "with_1e20_defects_per_cm3": {"fall_at_300_K_percent": 38, "added_thermal_resistivity_at_300_K_m_K_per_kW": 5.7, "conductivity_at_300_K_with_part_of_the_scattering_W_per_m_K": {"the change of mass alone": 63.8, "the change of the bonds alone": 95.6}, "other_conductivities_W_per_m_K": {"at 200 K": {"pure": 194, "with_defects": 98.0}, "at 400 K": {"pure": 73.2, "with_defects": 51.0}, "at 600 K": {"pure": 44.3, "with_defects": 34.7}, "with boundaries that limit free paths to 20 nm, at 300 K": {"pure": 14.3, "with_defects": 12.1}, "with boundaries that limit free paths to 100 nm, at 300 K": {"pure": 36.7, "with_defects": 26.0}, "with boundaries that limit free paths to 1000 nm, at 300 K": {"pure": 75.0, "with_defects": 45.5}}, "below_which_half_of_the_heat_is_carried_by_relaxation_times_at_300_K": {"frequency_THz": {"pure": 3.2}, "free_path_nm": {"pure": 220}}, "mean_scattering_rates_of_phonons_at_300_K_per_ns": {"1 THz": {"by_the_defects": 0.11, "by_their_mass_alone": 0.11, "by_their_bonds_alone": 0.0084, "in_the_pure_crystal": 2.7}, "1.5 THz": {"by_the_defects": 0.64, "by_their_mass_alone": 0.71, "by_their_bonds_alone": 0.05, "in_the_pure_crystal": 5.5}, "2 THz": {"by_the_defects": 2.6, "by_their_mass_alone": 3.4, "by_their_bonds_alone": 0.18, "in_the_pure_crystal": 6.8}, "3 THz": {"by_the_defects": 31, "by_their_mass_alone": 73, "by_their_bonds_alone": 1.9, "in_the_pure_crystal": 24}, "4 THz": {"by_the_defects": 57, "by_their_mass_alone": 67, "by_their_bonds_alone": 11, "in_the_pure_crystal": 42}, "6 THz": {"by_the_defects": 29, "by_their_mass_alone": 38, "by_their_bonds_alone": 18, "in_the_pure_crystal": 55}}}, "lowest_resonance": "none up to 7.2 THz, below which over 90% of the pure crystal's heat is carried", "the_guest's_neighbours": [{"to": "4 P", "distance_Å": 2.35, "stretching_constant_eV_per_Å2": 7.2}], "Al's_neighbours_in_the_pure_crystal": [{"to": "4 P", "distance_Å": 2.37, "stretching_constant_eV_per_Å2": 6.5}], "principal_stiffnesses_against_moving_that_atom_alone_eV_per_Å2": {"Ge": [13.7, 13.7, 13.7], "Al in the pure crystal": [11.4, 11.4, 11.4]}}, "PBEsol": {"mean_conductivity_at_300_K_without_free_carriers_W_per_m_K": {"pure": 84.3, "1e17 per cm³": 84.2, "1e18 per cm³": 83.6, "1e19 per cm³": 78.7, "1e20 per cm³": 56.0, "1e21 per cm³": 24.7}, "defects_per_cm3_that_lower_it_by": {"a tenth": 1.6e+19, "half": 2.6e+20}, "with_1e20_defects_per_cm3": {"fall_at_300_K_percent": 34, "added_thermal_resistivity_at_300_K_m_K_per_kW": 6.0, "conductivity_at_300_K_with_part_of_the_scattering_W_per_m_K": {"the change of mass alone": 53.9, "the change of the bonds alone": 77.4}, "other_conductivities_W_per_m_K": {"at 200 K": {"pure": 153, "with_defects": 84.3}, "at 400 K": {"pure": 57.6, "with_defects": 42.2}, "at 600 K": {"pure": 34.6, "with_defects": 28.1}, "with boundaries that limit free paths to 20 nm, at 300 K": {"pure": 12.0, "with_defects": 10.4}, "with boundaries that limit free paths to 100 nm, at 300 K": {"pure": 28.6, "with_defects": 21.5}, "with boundaries that limit free paths to 1000 nm, at 300 K": {"pure": 57.2, "with_defects": 37.6}}, "below_which_half_of_the_heat_is_carried_by_relaxation_times_at_300_K": {"frequency_THz": {"pure": 2.6}, "free_path_nm": {"pure": 310}}, "mean_scattering_rates_of_phonons_at_300_K_per_ns": {"1 THz": {"by_the_defects": 0.14, "by_their_mass_alone": 0.14, "by_their_bonds_alone": 0.012, "in_the_pure_crystal": 3.0}, "1.5 THz": {"by_the_defects": 0.85, "by_their_mass_alone": 0.95, "by_their_bonds_alone": 0.077, "in_the_pure_crystal": 6.0}, "2 THz": {"by_the_defects": 3.7, "by_their_mass_alone": 5.1, "by_their_bonds_alone": 0.29, "in_the_pure_crystal": 7.8}, "3 THz": {"by_the_defects": 45, "by_their_mass_alone": 88, "by_their_bonds_alone": 4.5, "in_the_pure_crystal": 37}, "4 THz": {"by_the_defects": 49, "by_their_mass_alone": 44, "by_their_bonds_alone": 19, "in_the_pure_crystal": 71}, "6 THz": {"by_the_defects": 23, "by_their_mass_alone": 28, "by_their_bonds_alone": 27, "in_the_pure_crystal": 87}}}, "lowest_resonance": "none up to 6.7 THz, below which over 90% of the pure crystal's heat is carried", "the_guest's_neighbours": [{"to": "4 P", "distance_Å": 2.36, "stretching_constant_eV_per_Å2": 6.7}], "Al's_neighbours_in_the_pure_crystal": [{"to": "4 P", "distance_Å": 2.37, "stretching_constant_eV_per_Å2": 6.3}], "principal_stiffnesses_against_moving_that_atom_alone_eV_per_Å2": {"Ge": [12.5, 12.5, 12.5], "Al in the pure crystal": [10.8, 10.8, 10.8]}}}, "agreement": "At 300 K, 1e20 of these defects per cm³ lower the mean conductivity by 39% in r²SCAN, 38% in HSE06 and 34% in PBEsol. So the methods agree closely on the added resistivity, whose largest value is 1.06 times the smallest. Beside that of the Al that it replaces, the guest's mean stiffness is 17% higher in r²SCAN, 21% higher in HSE06 and 16% higher in PBEsol. In every method the change of mass alone scatters more than that of the bonds. None of them has a resonance in the range that was searched.", "structure": {"host": {"cell_in_Å": {"r²SCAN": {"a": 5.473}, "HSE06": {"a": 5.47}, "PBEsol": {"a": 5.471}}, "sites_in_r²SCAN": [["Al", "4a", 0.0, 0.0, 0.0], ["P", "4c", 0.25, 0.25, 0.25]], "starting_structure": "a measured one from the Crystallography Open Database"}, "the_guest's_place_in_r²SCAN_as_fractions_of_the_cell": [0.0, 0.0, 0.0], "nearby_atoms_in_r²SCAN_in_Å_from_the_guest_with_x_along_a_and_y_in_the_plane_of_a_and_b": [["Ge", 0.0, 0.0, 0.0], ["P", 1.36, 1.36, 1.36], ["P", -1.36, -1.36, 1.36], ["P", -1.36, 1.36, -1.36], ["P", 1.36, -1.36, -1.36], ["Al", -2.75, -2.75, -0.03], ["Al", -2.75, -0.03, -2.75], ["Al", 2.75, -0.03, 2.75], ["Al", 0.03, -2.75, 2.75], ["Al", 2.75, -2.75, 0.03], ["Al", -0.03, -2.75, -2.75], ["Al", -2.75, 2.75, 0.03], ["Al", -2.75, 0.03, 2.75], ["Al", -0.03, 2.75, 2.75], ["Al", 2.75, 2.75, -0.03], ["Al", 0.03, 2.75, -2.75], ["Al", 2.75, 0.03, -2.75]]}, "notes": {"on all the methods": ["These values are for this defect alone, spread at random, with no clusters or precipitates. The higher concentrations may be far more than the crystal can dissolve.", "A charged defect comes with free carriers or with other defects that balance its charge, and their own scattering is left out, as is any heat that carriers conduct. For a shallow dopant, the free carriers can scatter more than the dopant does.", "The charge's pull on the ions is included only within the supercell. In 16 tests in r²SCAN, carrying it on to 11 Å by Coulomb's law typically raised the added resistivity by about 10% (from −4 to +21%), so it's probably a little low here, unless other charges screen that pull. The rates at the lowest frequencies typically rose by half, and at most nearly threefold, while some others fell. In 56 more tests it moved the lowest resonance by over 10% in about a tenth, and at most by a factor of two.", "Spin–orbit coupling is left out.", "In r²SCAN, the added resistivity at 1e20 per cm³ changes by 0.12% without the finest mesh of wavevectors, by relaxation times, and by 5.1% if the second neighbours' own force constants come from the strain alone.", "The pure crystal's own force constants and scattering rates were calculated once beforehand, in 86 core-hours, which the runs below leave out.", "VASP prints its BRMIX warning once in a charged cell's first, rough run, since that starts from neutral atoms' density. That one is harmless."]}, "run_times": ["r²SCAN relaxation in VASP, 2 runs (64 to 216 atoms): 265 to 672 s each on 32 vCPUs (AMD EPYC).", "r²SCAN relaxation in VASP (64 atoms): 51 s on 16 vCPUs (AMD EPYC).", "r²SCAN force constants in VASP (64 atoms): 444 s on 16 vCPUs (AMD EPYC).", "the change in the force constants, and the supercell's stability, 4 runs: 1 to 2 s each on 4 vCPUs (AMD EPYC, Intel Xeon).", "r²SCAN force constants in VASP, 2 runs (216 atoms): 1,084 to 1,218 s each on 32 vCPUs (AMD EPYC).", "the T-matrix, and the Boltzmann equation in phono3py, 3 runs: 283 to 429 s each on 16 vCPUs (AMD EPYC, Intel Xeon).", "the scattering's phase shifts, for any resonances, 3 runs: 102 to 104 s each on 16 vCPUs (AMD EPYC).", "HSE06 relaxation in VASP (64 atoms): 224 s on 16 vCPUs (AMD EPYC).", "HSE06 force constants in VASP (64 atoms): 1,096 s on 16 vCPUs (AMD EPYC).", "PBEsol relaxation in VASP (64 atoms): 44 s on 16 vCPUs (AMD EPYC).", "PBEsol force constants in VASP (64 atoms): 124 s on 16 vCPUs (AMD EPYC)."]}